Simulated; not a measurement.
{"formula": "ZrTiIr2As2", "space_group": "Pm", "property": "Mössbauer parameters", "of": {"nucleus": "193Ir"}, "method": {"name": "r²SCAN", "program": "dft", "known_error": "These runs use's own PAW data, which differ from the ground state's."}, "notes": ["Spin–orbit coupling is left out, which can move the gradients at and beside Ir. In our tests it moved some heavy elements' by next to nothing, and Bi's in Bi₂Se₃ by over half.", "Where the asymmetry is near 1, the signs and Vzz's axis say little.", "The remaining notes are on the crystal's structure and ground state.", "With spin–orbit coupling a gap in r²SCAN is usually too narrow, so it needn't be nearer the real one than the gap without."], "caution": "The crystal's structure or ground state is in some doubt; see the notes after the results.", "values": {"sites": {"Ir1": {"isomer_shift_mm_per_s": 0.44, "quadrupole_splitting_mm_per_s": -0.19, "Vzz_1e21_V_per_m2": -1.17, "asymmetry": 0.63, "Vzz_axis": "along its bonds to As and Zr"}, "Ir2": {"isomer_shift_mm_per_s": 0.5, "quadrupole_splitting_mm_per_s": -1.06, "Vzz_1e21_V_per_m2": -6.89, "asymmetry": 0.04, "Vzz_axis": "along its bonds to As and Zr"}, "Ir3": {"isomer_shift_mm_per_s": 0.33, "quadrupole_splitting_mm_per_s": -1.7, "Vzz_1e21_V_per_m2": -10.1, "asymmetry": 0.77, "Vzz_axis": "along a"}, "Ir4": {"isomer_shift_mm_per_s": 0.43, "quadrupole_splitting_mm_per_s": -1.08, "Vzz_1e21_V_per_m2": -6.99, "asymmetry": 0.07, "Vzz_axis": "along its bonds to As and Zr"}, "Ir5": {"isomer_shift_mm_per_s": 0.39, "quadrupole_splitting_mm_per_s": -1.63, "Vzz_1e21_V_per_m2": -9.53, "asymmetry": 0.84, "Vzz_axis": "along b"}, "Ir6": {"isomer_shift_mm_per_s": 0.51, "quadrupole_splitting_mm_per_s": 1.66, "Vzz_1e21_V_per_m2": 10.7, "asymmetry": 0.19, "Vzz_axis": "along its bonds to As and Ti"}, "Ir7": {"isomer_shift_mm_per_s": 0.47, "quadrupole_splitting_mm_per_s": -1.65, "Vzz_1e21_V_per_m2": -9.72, "asymmetry": 0.8, "Vzz_axis": "along b"}, "Ir8": {"isomer_shift_mm_per_s": 0.36, "quadrupole_splitting_mm_per_s": -0.99, "Vzz_1e21_V_per_m2": -6.39, "asymmetry": 0.08, "Vzz_axis": "along its bonds to As and Zr"}}, "mean_isomer_shift_mm_per_s": 0.43}, "structure": {"cell": {"a": 8.51, "b": 4.253, "c": 12.754, "beta": 109.44}, "sites": [["Zr", "1a", 0, 0, 0], ["Zr", "1a", 0.2512, 0, 0.4964], ["Zr", "1a", 0.5031, 0, 0.9989], ["Zr", "1b", 0.1236, 0.5, 0.7458], ["Ti", "1a", 0.7466, 0, 0.4942], ["Ti", "1b", 0.3778, 0.5, 0.2491], ["Ti", "1b", 0.6262, 0.5, 0.7442], ["Ti", "1b", 0.8749, 0.5, 0.2503], ["Ir", "1a", 0.1877, 0, 0.8737], ["Ir", "1a", 0.4425, 0, 0.369], ["Ir", "1a", 0.6862, 0, 0.8655], ["Ir", "1a", 0.93, 0, 0.3709], ["Ir", "1b", 0.0662, 0.5, 0.1317], ["Ir", "1b", 0.3231, 0.5, 0.6247], ["Ir", "1b", 0.568, 0.5, 0.13], ["Ir", "1b", 0.8035, 0.5, 0.616], ["As", "1a", 0.126, 0, 0.2507], ["As", "1a", 0.3786, 0, 0.7472], ["As", "1a", 0.6268, 0, 0.249], ["As", "1a", 0.8699, 0, 0.7421], ["As", "1b", 0.2525, 0.5, 0.0027], ["As", "1b", 0.5012, 0.5, 0.4933], ["As", "1b", 0.7513, 0.5, 0.9978], ["As", "1b", 0.9954, 0.5, 0.495]], "relaxed_in": "r²SCAN", "starting_structure": "a calculated one from the Open Quantum Materials Database"}, "ground_state": {"method": "r²SCAN", "program": "dft", "energy_above_hull_meV_per_atom": 11, "magnetic_order": "none"}, "notes_on_the_results": {"notes": ["The parameters are for atoms at rest. Velocities are for the γ ray of 73 keV. The splitting has the sign of eQVzz, for the ground level's tabulated quadrupole moment Q of +751 mb (Stone, IAEA, INDC(NDS)-0833, 2021). A site's number counts its element's sites in the structure's order.", "By Löwdin's projections in the DFT code, Ir3's d orbitals hold 8.10 electrons, and dxy + dx²−y² − (dxz + dyz)/2 − dz² is −0.02, with z along the axis of Vzz; Ir6's d orbitals hold 8.08 electrons, and dxy + dx²−y² − (dxz + dyz)/2 − dz² is +0.01, with z along the axis of Vzz; Ir7's d orbitals hold 8.08 electrons, and dxy + dx²−y² − (dxz + dyz)/2 − dz² is −0.01, with z along the axis of Vzz. These counts move charge from anions to cations, so they compare only between sites with like neighbours, and to about 0.03 electron. A positive imbalance makes Vzz more positive, but uneven p orbitals, which aren't counted, often outweigh it.", "The isomer shift is against Ir metal, from the density at the nucleus by a straight line that is fitted to the measured shifts of 7 sites. So few sites make the known error itself unsure, and five of them are complex ions, which we calculated in salts of our own choice.", "The remaining notes are on the crystal's structure and ground state.", "The ground state's band edges weren't searched for again with spin–orbit coupling, so its gap with that may be too wide.", "At its size, the gap in r²SCAN is typically 20 to 40% too narrow, by our tests, and can be under half the real one."]}, "run_times": {"this_property": ["r²SCAN single point with electric field gradients (24 atoms, 100 k-points): 1.9 min on 4 vCPUs (Intel Xeon).", "r²SCAN single point (24 atoms, 100 k-points): 48 s on 16 vCPUs (AMD EPYC).", "Together these used 20 vCPU-minutes."]}}